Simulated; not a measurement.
{"formula": "C17H14FeO3", "space_group": "P-1", "property": "Bader charges", "method": {"name": "r²SCAN+rVV10, with Bader's analysis of the density", "program": "our DFT code", "known_error": "In our tests on over 100 crystals, our DFT code's and VASP's mean charges of an element differed by 0.01 e in the median, and by about 0.3 e at most, in perchlorates, where our DFT code's match a calculation with all the electrons."}, "notes": ["Sites are numbered by element in the order of the structure's list, and are given only where an element's atoms differ by 0.05 e or more.", "A Bader charge is not an oxidation state: in a salt it's usually smaller, and in an alloy it also counts how the atoms share the space.", "Our own script averages the atoms' charges, and gives any maximum of the density on a bond between two like atoms of a non-metal or metalloid to those atoms.", "The remaining notes are on the crystal's structure and ground state.", "In a crystal of molecules, the gap in r²SCAN+rVV10 was typically 35 to 45% narrower than by G₀W₀ in our tests."], "values": {"mean_charges_e": {"Fe": 0.84, "H": 0.04, "C": 0.13, "O": -1.22}, "charges_of_unlike_sites_e": {"H1": 0.03, "H2": 0.06, "H3": 0.03, "H4": 0.08, "H5": 0.02, "H6": 0.08, "H7": 0.04, "H8": 0.01, "H9": 0.05, "H10": 0.01, "H11": 0.05, "H12": 0.05, "H13": 0.05, "H14": 0.04, "C1": -0.13, "C2": -0.13, "C3": -0.13, "C4": 0.04, "C5": -0.09, "C6": 0.03, "C7": -0.04, "C8": 0.98, "C9": 0.96, "C10": -0.04, "C11": -0.04, "C12": -0.01, "C13": -0.04, "C14": 0.98, "C15": -0.04, "C16": -0.05, "C17": -0.03}, "mean_basin_volumes_Å3": {"Fe": 9.2, "H": 6.4, "C": 10.3, "O": 19.4}}, "structure": {"cell": {"a": 7.597, "b": 8.015, "c": 11.819, "alpha": 98.35, "beta": 103.78, "gamma": 102.63}, "sites": [["Fe", "2i", 0.1813, 0.426, 0.2762], ["H", "2i", -0.0128, 0.925, 0.1356], ["H", "2i", 0.0379, 0.2085, 0.0508], ["H", "2i", 0.0716, 0.9446, 0.3383], ["H", "2i", 0.1253, 0.6595, 0.6323], ["H", "2i", 0.1249, 0.3711, 0.5467], ["H", "2i", 0.1912, 0.6834, 0.8561], ["H", "2i", 0.1699, 0.4031, 0.7346], ["H", "2i", 0.2218, 0.0226, 0.147], ["H", "2i", 0.2625, 0.4401, 0.9522], ["H", "2i", 0.2993, 0.0661, 0.3516], ["H", "2i", 0.299, 0.0606, 0.5321], ["H", "2i", 0.4498, -0.0054, 0.7058], ["H", "2i", 0.4498, 0.257, 0.0492], ["H", "2i", 0.4563, 0.9666, 0.0757], ["C", "2i", 0.0451, 0.7197, 0.6823], ["C", "2i", 0.0454, 0.1978, 0.1421], ["C", "2i", 0.0821, 0.7335, 0.8064], ["C", "2i", 0.1031, 0.0415, 0.1795], ["C", "2i", 0.1097, 0.22, 0.3759], ["C", "2i", 0.1511, 0.0594, 0.3147], ["C", "2i", 0.1668, 0.2614, 0.5054], ["C", "2i", 0.1626, 0.5601, 0.1711], ["C", "2i", 0.2445, 0.6079, 0.3954], ["C", "2i", 0.2583, 0.1699, 0.5745], ["C", "2i", 0.2537, 0.3228, 0.7754], ["C", "2i", 0.3075, 0.1986, 0.7037], ["C", "2i", 0.3048, 0.3432, 0.8982], ["C", "2i", 0.398, 0.3801, 0.282], ["C", "2i", 0.4107, 0.0939, 0.7601], ["C", "2i", 0.4095, 0.2393, 0.9529], ["C", "2i", 0.4613, 0.1142, 0.883], ["O", "2i", 0.1476, 0.643, 0.0994], ["O", "2i", 0.2921, 0.7305, 0.4708], ["O", "2i", 0.4659, 0.6614, 0.7173]], "relaxed_in": "r²SCAN+rVV10", "starting_structure": "a measured one from the Crystallography Open Database"}, "ground_state": {"method": "r²SCAN+rVV10", "program": "our DFT code", "energy_above_hull_meV_per_atom": 218, "magnetic_order": "none"}, "notes_on_the_results": {"notes": ["The remaining notes are on the crystal's structure and ground state.", "Its volume ends 8% smaller than in the measured structure from which it began. The calculation leaves out thermal and zero-point expansion."]}, "run_times": {"this_property": ["Our DFT code, r²SCAN+rVV10 single point with Bader charges (70 atoms, 75 k-points): 76 s on 16 vCPUs (Intel Xeon)."]}}